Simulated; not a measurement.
{"formula": "AsIO5", "space_group": "Cc", "property": "refractive index and optical absorption", "method": {"name": "r²SCAN by independent particles, moved to HSE06's gap, without excitons, local fields, phonons or spin–orbit coupling", "program": "dft", "known_error": "In our tests on 54 crystals with direct gaps over 1.2 eV, it missed the refractive index measured below the gap by 3% on average, while Abbe numbers were about a quarter too high, and absorption near the edge was often only half the measured."}, "notes": ["If p, d or f levels of I form a band edge, spin–orbit coupling mixes them, which can brighten a weak or forbidden transition, though not one that parity forbids, and can shrink the spread between polarisations.", "The onsets share the error of HSE06's gap. In our tests on 150 semiconductors to which it gave 1 to 4 eV, HSE06 missed the measured gap by 0.3 eV on average, and was up to about 1 eV too narrow in ionic ones.", "The remaining notes are on the crystal's structure and ground state.", "The gap in r²SCAN is typically 20 to 30% too narrow, by our tests."], "caution": "Some of these results are doubtful; see the notes after them.", "values": {"refractive_index_at_long_wavelengths": 2.01, "electronic_permittivity": 4.05, "refractive_index_at_589_nm": 2.08, "refractive_index_at_589_nm_by_polarisation": {"at 50° from a": 1.99, "along b": 2.09, "at 24° from c": 2.17}, "birefringence_at_long_wavelengths": 0.144, "birefringence_at_589_nm": 0.175, "abbe_number": 19, "onset_of_direct_absorption_at_1_per_μm_eV": 3.96, "onset_above_band_gap_eV": 0.06, "onset_of_direct_absorption_at_10_per_μm_eV": 4.23, "direct_absorption_at_589_nm_per_μm": 0, "efficiency_of_an_ideal_solar_cell_0.5_μm_thick_by_direct_absorption_percent": 0.0}, "structure": {"cell": {"a": 7.938, "b": 7.296, "c": 8.132, "beta": 115.31}, "sites": [["As", "4a", 0, 0.1388, 0], ["I", "4a", 0.2481, 0.2484, 0.7486], ["O", "4a", 0.0526, 0.3427, 0.5708], ["O", "4a", 0.1219, 0.2788, 0.925], ["O", "4a", 0.1533, 0.0196, 0.182], ["O", "4a", 0.3495, 0.4848, 0.3203], ["O", "4a", 0.3807, 0.2181, 0.5741]], "relaxed_in": "r²SCAN", "starting_structure": "a calculated one from the Alexandria database"}, "ground_state": {"method": "r²SCAN", "program": "dft", "energy_above_hull_meV_per_atom": 49, "magnetic_order": "none"}, "notes_on_the_results": {"notes": ["Every transition is moved up by 0.85 eV, which makes the least direct gap 3.95 eV, as in HSE06. The band gap in HSE06 is 3.90 eV, and without phonons nothing is absorbed between the two.", "The transition across r²SCAN's least direct gap, at Γ, is weak: its Kane energy 2|p|²/m is 0.65 eV, as a mean over polarisations. The first transition at that point whose mean Kane energy is 1 eV or more lies 1.07 eV higher.", "Some polarisation reaches 1 per μm at 3.95 eV, and at 4.18 eV all of them do, a spread of 0.23 eV. The first polarisation lies at 19° from c and the last along b, 90° apart.", "Up to 11 eV, the mean ε₂, smoothed by 0.1 eV, has peaks of 5.0 at 5.6 eV and 3.0 at 8.9 eV.", "Spin–orbit coupling, which is left out, narrows the least direct gap by 0.06 eV, and may move the onsets by as much."]}, "run_times": {"this_property": ["HSE06 single point with band energies (14 atoms, 30 k-points, bands at 4 k-points): 26 s on 16 vCPUs (AMD EPYC).", "r²SCAN single point with independent-particle optics (14 atoms, 98 k-points, 107 bands, k·p interpolation between the k-points): 88 s on 4 vCPUs (Intel Xeon).", "r²SCAN single point with independent-particle optics (14 atoms, 98 k-points, 1 k-point for the optics, 24 empty bands): 44 s on 4 vCPUs (Intel Xeon).", "Together these used 16 vCPU-minutes."]}}